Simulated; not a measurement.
{"material": "amorphous SiO₂/largely crystalline HfO₂ with an oxide layer of 50% Mo and 50% Tm", "family": "dipole layers between amorphous silica and largely crystalline hafnia", "design": {"dopant": "Mo", "codopant": "Tm", "share": 50}, "added_cations_1e14_per_cm2": {"Mo": 3.63, "Tm": 3.63}, "method": "Learned potentials made this structure. NEP89 quenched the two films, and PET-MAD relaxed them, and then, with every mass set to 25 u, melted the middle of the stack at 5000 K, held it at 3200 K for 4.5 ps, cooled it to 1400 K in 9 ps and then to 100 K, and relaxed it. r²SCAN in our DFT code at 500 eV (PAW, Γ point, dipole correction) then relaxed it for up to 12 steps, towards 0.12 eV/Å. Atoms tagged 0 stayed where the potentials put them, and those tagged 2 moved as one body. The undoped stacks' and crystalline oxides' values were calculated beforehand in our DFT code, with the same PAW files. A threshold shift is the vacuum step of a blank, which is the same stack with a layer of HfO₂, less this stack's. The learned potential is poor for open 4f shells, so it melted Lu in place of Tm, and only the DFT relaxation tells the two apart. There Tm is trivalent, with its 4f electrons held in the core, so their levels are left out of the gap.", "check_against_measurements": "This method missed its check: for six elements, differences between mean shifts were 0.32 V off, where 0.25 was allowed and predicting no change gives 0.44. That supports a large change's direction, and not its size. The other quantities are unchecked. No measured shift was compared for Mo. No measured shift was compared for Tm.", "limits": "There is no silicon channel, gate metal or fixed charge, and the layer was put at the interface by hand. The potentials have no explicit long-range electrostatics. PET-MAD's energies favour large dipoles more than r²SCAN's do, so it probably exaggerates differences between layers. The slab's free faces can set its gap. The melt's height is fixed by an assumed volume for each oxide, which the added thickness mostly repeats.", "note": "This is one small glass. Its step scatters from glass to glass by 0.6 to 1.2 V, depending on the layer, so only the mean of many is a prediction. A state's shares are as our DFT code divides it among the atoms, and another division would give other shares.", "caution": "Some of these results are doubtful; see the notes after them.", "zero_of_the_shifts": "The blank only adds HfO₂ to HfO₂, which should shift nothing, yet its vacuum step lies 0.26 ± 0.05 V from that of the stack with no layer, for an unknown cause. So the zero of these shifts is unsure by about that much, and those from the blank were mostly more negative than the measured ones. This layer's mean shift is negative from the blank and positive from the stack with no layer, so the calculation doesn't show which way it moves a threshold.", "threshold_shift_of_all_cells_V": {"mean": -0.023, "standard_error": 0.073, "cells": 126, "mean_from_the_stack_with_no_layer": 0.239}, "r2SCAN": {"vacuum_step_hafnia_less_silica_eV": -2.237, "slab_gap_eV": 2.491, "highest_filled_state_shares": {"O": 0.96, "Si": 0.03, "Hf": 0.0, "Tm": 0.01, "Mo": 0.0}, "lowest_empty_state_shares": {"O": 0.37, "Si": 0.0, "Hf": 0.02, "Tm": 0.02, "Mo": 0.6}, "threshold_shift_V": 0.612, "largest_force_left_eV_per_angstrom": 0.087, "dopants": {"Mo": {"effective_coordination_number": 4.06, "oxygen_bond_angstrom": 1.796, "share_of_its_oxygens_on_Si": 0.11, "share_of_its_oxygens_on_Hf": 0.44}, "Tm": {"effective_coordination_number": 5.55, "oxygen_bond_angstrom": 2.219, "share_of_its_oxygens_on_Si": 0.17, "share_of_its_oxygens_on_Hf": 0.57}}, "Si_O_Si_bridges": 44, "oxygens_on_one_Si": 8, "O_O_bonds": 0}, "structure_from_the_learned_potentials": {"cell_angstrom": [10.5, 10.5, 30.0], "elements": "O Si O O O O O O O O O O O Si Si Si O O Si Si O O O O Si Si O Si Si O Si O Si O O O O Si O Si Si O O O Si O O O O O Si O O O O O O O Si O Si O Si O O Si Si Si Si O O O O Hf O O O Hf O O O Hf O O Hf O O Hf Hf O O Hf O O O O Hf O O O O Hf Hf O Hf O Hf Hf O Hf O O O Hf O O Hf O O Hf O O O Hf Hf O Hf O O O O Hf Hf O O Hf O O O O O Hf O O Tm O O O O Tm Tm O Mo O O O O O Mo O Mo Tm O O O Mo O O O O", "tags": "10011000111011110011001000001110011011000111110101101001111000011100110012112122211122112221111112212122222121121222112122112111221221122111222111111111111111111111111111", "positions_angstrom": [[7.072, 9.131, 11.704], [8.002, 7.991, 6.041], [7.133, 3.147, 7.412], [8.032, 6.446, 9.385], [1.345, 6.446, 10.923], [8.863, 3.274, 5.504], [6.727, 7.056, 5.654], [1.797, 2.548, 8.491], [0.553, 6.929, 13.686], [2.556, 6.057, 15.464], [3.301, 7.859, 9.936], [3.029, 1.208, 6.577], [0.847, 0.223, 12.776], [5.824, 10.143, 11.851], [9.48, 3.728, 11.539], [1.192, 5.722, 14.729], [7.755, 9.486, 5.379], [6.931, 1.698, 5.155], [4.894, 4.91, 11.458], [3.81, 9.281, 14.142], [6.109, 5.636, 7.787], [7.339, 0.576, 7.515], [10.178, 3.643, 10.058], [2.779, 5.827, 8.393], [5.842, 5.8, 6.2], [6.678, 1.872, 8.282], [9.803, 2.257, 7.96], [6.895, 0.259, 5.957], [4.509, 8.836, 9.426], [1.584, 4.881, 13.314], [0.724, 5.904, 12.323], [10.271, 7.116, 8.172], [10.006, 3.238, 6.641], [9.141, 10.34, 14.712], [5.281, 3.332, 11.364], [5.298, 10.439, 5.959], [5.964, 5.648, 10.508], [6.652, 2.498, 11.282], [10.113, 4.796, 7.087], [2.876, 5.554, 6.793], [8.895, 7.682, 8.83], [7.07, 2.005, 9.799], [7.893, 3.445, 11.714], [4.888, 9.937, 10.552], [8.668, 9.294, 11.449], [10.222, 2.567, 12.398], [8.03, 8.326, 7.626], [3.677, 2.827, 14.593], [1.516, 6.285, 6.208], [4.885, 9.818, 13.117], [10.438, 1.079, 11.783], [4.183, 9.732, 8.125], [6.344, 1.149, 12.113], [0.881, 2.665, 5.992], [4.234, 6.1, 6.069], [9.116, 8.778, 9.973], [4.847, 5.437, 12.953], [3.472, 5.162, 10.733], [2.701, 6.34, 9.954], [3.01, 3.944, 6.599], [10.464, 6.344, 6.748], [6.355, 4.455, 5.385], [4.367, 0.51, 7.162], [9.783, 5.228, 12.057], [0.552, 1.2, 10.269], [6.43, 6.391, 9.186], [2.219, 2.569, 6.911], [7.271, 3.165, 5.799], [0.341, 2.406, 9.218], [5.759, 7.865, 9.112], [9.401, 7.14, 5.742], [5.075, 1.674, 8.065], [7.788, 10.209, 20.407], [9.256, 9.968, 24.417], [3.986, 7.73, 21.078], [9.295, 7.624, 19.333], [5.755, 8.504, 23.024], [9.305, 3.74, 20.751], [2.256, 0.727, 22.837], [2.256, 3.252, 23.025], [7.506, 0.761, 24.793], [7.568, 6.428, 19.357], [0.542, 0.798, 17.577], [4.576, 3.558, 16.85], [7.505, 7.386, 23.313], [4.004, 6.012, 24.785], [4.036, 2.465, 21.249], [4.031, 1.215, 19.598], [2.256, 9.969, 24.418], [4.007, 8.82, 24.845], [9.254, 0.721, 22.834], [5.808, 9.11, 20.609], [9.342, 2.3, 19.245], [0.31, 10.139, 20.613], [8.99, 0.383, 11.547], [7.454, 7.755, 21.202], [7.375, 1.346, 19.212], [4.006, 0.762, 24.788], [2.256, 8.502, 23.026], [6.897, 8.538, 16.678], [5.756, 5.978, 22.832], [2.301, 3.94, 20.841], [4.005, 2.137, 23.318], [9.256, 3.247, 23.029], [5.756, 4.721, 24.414], [7.503, 3.571, 24.843], [4.004, 7.388, 23.315], [0.679, 1.304, 19.531], [7.505, 8.82, 24.84], [0.4, 9.13, 13.846], [2.288, 2.531, 19.401], [0.507, 3.568, 24.843], [7.602, 4.956, 20.758], [5.757, 9.97, 24.417], [9.257, 8.499, 23.025], [0.503, 6.01, 24.793], [9.233, 8.926, 20.892], [4.065, 10.166, 20.968], [9.259, 5.971, 22.833], [2.291, 9.044, 20.759], [2.25, 5.976, 22.835], [4.006, 3.571, 24.843], [5.798, 5.084, 19.028], [0.555, 6.377, 19.667], [0.505, 7.382, 23.319], [0.484, 4.932, 21.11], [5.772, 3.868, 20.821], [5.943, 1.44, 15.629], [0.506, 8.818, 24.845], [7.505, 6.012, 24.785], [2.03, 7.847, 19.136], [2.255, 4.72, 24.417], [7.504, 2.134, 23.319], [0.582, 9.55, 15.87], [2.341, 10.479, 19.272], [0.506, 2.134, 23.317], [5.756, 3.254, 23.023], [8.298, 0.377, 17.489], [3.498, 10.491, 15.259], [0.56, 7.694, 21.257], [5.758, 0.728, 22.836], [9.256, 4.719, 24.417], [0.503, 0.759, 24.789], [5.666, 2.529, 19.313], [2.219, 9.926, 17.176], [0.05, 5.204, 15.714], [2.407, 8.738, 13.706], [4.662, 8.131, 14.992], [7.692, 5.714, 17.457], [3.945, 6.435, 19.313], [4.206, 4.964, 14.807], [4.905, 6.204, 17.003], [6.177, 4.372, 17.191], [3.594, 1.241, 17.45], [9.603, 2.277, 15.932], [4.067, 4.941, 20.891], [9.521, 8.512, 12.542], [5.931, 7.707, 19.12], [4.291, 1.688, 15.799], [9.626, 4.991, 19.014], [9.588, 0.553, 16.259], [9.307, 4.238, 17.013], [7.38, 3.08, 17.518], [6.411, 4.733, 15.488], [2.149, 5.244, 19.214], [5.31, 7.961, 16.702], [5.728, 0.066, 19.141], [0.482, 2.46, 21.237], [7.515, 2.441, 21.113], [4.112, 8.9, 17.589]]}, "structure_after_r2SCAN": {"cell_angstrom": [10.5, 10.5, 30.0], "elements": "O Si O O O O O O O O O O O Si Si Si O O Si Si O O O O Si Si O Si Si O Si O Si O O O O Si O Si Si O O O Si O O O O O Si O O O O O O O Si O Si O Si O O Si Si Si Si O O O O Hf O O O Hf O O O Hf O O Hf O O Hf Hf O O Hf O O O O Hf O O O O Hf Hf O Hf O Hf Hf O Hf O O O Hf O O Hf O O Hf O O O Hf Hf O Hf O O O O Hf Hf O O Hf O O O O O Hf O O Tm O O O O Tm Tm O Mo O O O O O Mo O Mo Tm O O O Mo O O O O", "tags": "10011000111011110011001000001110011011000111110101101001111000011100110012112122211122112221111112212122222121121222112122112111221221122111222111111111111111111111111111", "positions_angstrom": [[7.222, 9.018, 11.763], [8.002, 7.991, 6.041], [7.133, 3.147, 7.412], [8.056, 6.441, 9.39], [1.413, 6.365, 10.931], [8.863, 3.274, 5.504], [6.727, 7.056, 5.654], [1.797, 2.548, 8.491], [0.812, 6.703, 13.736], [2.959, 5.782, 15.356], [3.34, 7.854, 9.944], [3.029, 1.208, 6.577], [1.056, 0.053, 12.701], [5.996, 10.066, 11.817], [9.581, 3.602, 11.599], [1.571, 5.452, 14.651], [7.755, 9.486, 5.379], [6.931, 1.698, 5.155], [4.99, 4.828, 11.438], [4.083, 9.022, 14.057], [6.109, 5.636, 7.787], [7.339, 0.576, 7.515], [10.231, 3.565, 10.105], [2.779, 5.827, 8.393], [5.842, 5.8, 6.2], [6.678, 1.872, 8.282], [9.803, 2.257, 7.96], [6.895, 0.259, 5.957], [4.55, 8.823, 9.41], [1.815, 4.674, 13.19], [0.878, 5.732, 12.325], [10.271, 7.116, 8.172], [10.006, 3.238, 6.641], [9.592, 9.989, 14.746], [5.358, 3.248, 11.3], [5.298, 10.439, 5.959], [6.048, 5.598, 10.51], [6.748, 2.436, 11.266], [10.113, 4.796, 7.087], [2.876, 5.554, 6.793], [8.895, 7.682, 8.83], [7.153, 1.976, 9.778], [7.988, 3.347, 11.764], [5.038, 9.887, 10.533], [8.822, 9.16, 11.494], [10.348, 2.424, 12.422], [8.03, 8.326, 7.626], [4.035, 2.534, 14.709], [1.516, 6.285, 6.208], [5.075, 9.772, 13.099], [10.584, 0.945, 11.786], [4.183, 9.732, 8.125], [6.49, 1.076, 12.086], [0.881, 2.665, 5.992], [4.234, 6.1, 6.069], [9.173, 8.766, 9.965], [5.036, 5.241, 12.973], [3.575, 5.173, 10.742], [2.764, 6.321, 9.953], [3.01, 3.944, 6.599], [10.464, 6.344, 6.748], [6.355, 4.455, 5.385], [4.367, 0.51, 7.162], [9.915, 5.081, 12.154], [0.56, 1.11, 10.227], [6.459, 6.366, 9.183], [2.219, 2.569, 6.911], [7.271, 3.165, 5.799], [0.35, 2.35, 9.209], [5.777, 7.829, 9.106], [9.401, 7.14, 5.742], [5.075, 1.674, 8.065], [8.527, 9.877, 20.368], [10.0, 9.648, 24.342], [4.681, 7.386, 20.98], [10.011, 7.315, 19.222], [6.5, 8.185, 22.949], [10.032, 3.442, 20.687], [3.0, 0.408, 22.762], [3.001, 2.933, 22.95], [8.251, 0.442, 24.718], [8.294, 6.065, 19.204], [1.151, 0.233, 17.66], [5.187, 3.186, 16.902], [8.249, 7.066, 23.238], [4.749, 5.693, 24.71], [4.765, 2.143, 21.175], [4.77, 0.866, 19.549], [3.001, 9.65, 24.343], [4.752, 8.5, 24.77], [9.998, 0.402, 22.759], [6.568, 8.759, 20.54], [10.081, 2.058, 19.117], [1.039, 9.812, 20.611], [9.132, 0.237, 11.681], [8.216, 7.419, 21.145], [8.1, 1.0, 19.169], [4.751, 0.442, 24.713], [3.001, 8.183, 22.951], [7.475, 8.068, 16.371], [6.501, 5.659, 22.757], [3.036, 3.63, 20.758], [4.75, 1.818, 23.243], [10.0, 2.928, 22.954], [6.5, 4.402, 24.339], [8.247, 3.252, 24.768], [4.749, 7.069, 23.24], [1.4, 0.969, 19.503], [8.249, 8.5, 24.765], [0.702, 8.899, 13.731], [2.993, 2.214, 19.34], [1.252, 3.249, 24.768], [8.308, 4.639, 20.657], [6.501, 9.651, 24.342], [10.002, 8.179, 22.95], [1.248, 5.69, 24.718], [9.964, 8.573, 20.808], [4.814, 9.819, 20.924], [10.004, 5.652, 22.758], [3.029, 8.714, 20.702], [2.995, 5.657, 22.76], [4.751, 3.252, 24.768], [6.482, 4.732, 18.912], [1.276, 6.064, 19.559], [1.25, 7.063, 23.244], [1.221, 4.624, 21.016], [6.496, 3.547, 20.726], [6.337, 1.02, 15.462], [1.251, 8.499, 24.77], [8.25, 5.693, 24.71], [2.69, 7.614, 18.964], [3.0, 4.401, 24.342], [8.249, 1.815, 23.244], [1.091, 9.171, 15.813], [3.065, 10.169, 19.282], [1.251, 1.814, 23.242], [6.5, 2.934, 22.948], [8.945, -0.042, 17.533], [3.804, 10.116, 15.294], [1.31, 7.345, 21.165], [6.503, 0.408, 22.761], [10.0, 4.4, 24.342], [1.248, 0.44, 24.714], [6.41, 2.187, 19.254], [2.768, 9.353, 17.259], [0.536, 4.825, 15.69], [2.709, 8.488, 13.539], [5.032, 7.853, 14.786], [8.349, 5.233, 17.345], [4.724, 6.106, 19.199], [4.652, 4.646, 14.86], [5.489, 5.882, 16.829], [6.83, 3.935, 17.056], [4.235, 0.831, 17.458], [10.426, 1.808, 15.964], [4.803, 4.623, 20.813], [9.754, 8.312, 12.484], [6.693, 7.356, 19.084], [4.706, 1.281, 15.766], [10.303, 4.722, 18.966], [10.217, 0.1, 16.28], [9.986, 3.724, 17.052], [8.02, 2.611, 17.31], [6.92, 4.307, 15.356], [2.889, 4.956, 19.14], [5.854, 7.618, 16.406], [6.462, -0.276, 19.103], [1.187, 2.148, 21.176], [8.279, 2.122, 21.046], [4.856, 8.566, 17.495]]}, "notes_on_the_results": {"known_limit": "Where our DFT code holds a lanthanide's 4f shell in the core, it uses pslibrary's PAW files with an added f projector. That projector was set by agreement with VASP, so a repeat in VASP isn't wholly independent. "}, "run_times": ["melt and quench of 2 cells with the learned potential PET-MAD, 64 runs (170 atoms): 2,460 to 6,256 s each on 4 vCPUs (AMD EPYC, Intel Xeon).", "r²SCAN relaxation in our DFT code, 127 runs (170 atoms): 142 to 1,276 s each on 16 vCPUs (AMD EPYC, Intel Xeon).", "HSE06 single point in our DFT code, 4 runs (170 atoms): 620 to 1,234 s each on 16 vCPUs (AMD EPYC, Intel Xeon)."]}